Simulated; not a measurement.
{"formula": "PbTi3O7", "space_group": "P2_1/m", "property": "point defect", "of": {"defect": "Bi on Pb's site"}, "method": {"name": "r²SCAN supercell at one k-point, searched from several starting structures in PBEsol, corrected for its size, and set against HSE06's band edges", "program": "VASP 6.6.1, with our DFT code for the band edges and the permittivity, and pydefect 0.10.1 for the correction", "known_error": "Twenty donors' levels were 0.15 eV from measured ones on average, but the seven deeper than 0.1 eV were 0.4 off and the worst 1.4; formation energies were 0.5 eV off for Schottky and Frenkel pairs, nearly all in halides, and a like calculation of neutral oxygen vacancies was 0.8 eV off."}, "notes": ["Charges from +1 to −1 were calculated, in a supercell of 88 atoms whose images lie 10.1 Å apart. There, at one mean-value k-point, away from Γ, VASP relaxed eight defect structures with PBEsol, and then, with r²SCAN, the best at each charge that the defect held. A relaxation stops, often at its first step in the second functional, once it is predicted to gain under 4 meV more in the first or 8 meV in the second, and that gain is counted. One that runs out of steps may have up to 50 meV left. The size correction (after Kumagai and Oba) uses a static permittivity of 32 to 65 by axis.", "Only the nearest neighbours are listed, so longer bonds may be left out. In such a compound of Pb and Ti, HSE06's gap may be too wide as well as too narrow, and the levels' depths err with it. The edges' error also passes into the formation energies of charged states, and of those with a shallow or localised carrier.", "The remaining notes are on the crystal's structure and ground state.", "The gap in r²SCAN is typically 20 to 30% too narrow, by our tests."], "caution": "Some of these results are doubtful; see the notes after them.", "structure": {"cell": {"a": 6.608, "b": 3.805, "c": 10.756, "beta": 98.2}, "sites": [["Pb", "2e", 0.0043, 0.25, 0.1503], ["Ti", "2e", 0.2537, 0.25, 0.6553], ["Ti", "2e", 0.5516, 0.25, 0.8986], ["Ti", "2e", 0.6942, 0.25, 0.5653], ["O", "2e", 0.2505, 0.25, 0.8237], ["O", "2e", 0.3556, 0.25, 0.4788], ["O", "2e", 0.4739, 0.25, 0.0732], ["O", "2e", 0.566, 0.25, 0.7143], ["O", "2e", 0.7444, 0.25, 0.383], ["O", "2e", 0.8324, 0.25, 0.9443], ["O", "2e", 0.9552, 0.25, 0.6291]], "relaxed_in": "r²SCAN", "starting_structure": "a calculated one from the Materials Project"}, "values": {"host_band_gap_eV": 3.31, "stable_charges": [1, 0], "further_charges_may_be_stable": true, "transition_levels": [{"charges": "+1/0", "above_valence_band_eV": null, "below_conduction_band_eV": null}], "formation_energy_with_fermi_level_at_valence_band_top_eV": {"+1": -2.26, "0": null}, "formation_energy_with_fermi_level_in_mid_gap_eV": -0.6, "growth_for_these_energies": {"favours_the_defect": "most", "chemical_potentials_from_elements_at_0_K_eV": {"Bi": 0.0, "Pb": -0.54}, "in_equilibrium_with": ["elemental Bi", "solid TiO₂ from the Materials Project", "solid Bi₂Ti₄O₁₁ from the Materials Project"]}, "unpaired_electrons": {"+1": 0, "0": 1}}, "ground_state": {"method": "r²SCAN", "program": "our DFT code", "energy_above_hull_meV_per_atom": 0, "magnetic_order": "none"}, "notes_on_the_results": {"notes": ["Aligned by the mean electrostatic potential, HSE06's valence-band top lies 0.42 eV below r²SCAN's, and its conduction-band bottom 0.55 eV above r²SCAN's, whose gap is 2.35 eV with the supercell's settings. These values leave out spin–orbit coupling, which hardly changes the ground state's gap. Unless it is said below, a deep level stays put while those edges move, so its depth changes by that edge's shift.", "It isn't known whether the defect can turn negative.", "At a charge of +1, it has 5 O at 2.12 to 2.45 Å, where Pb had 5 O at 2.34 to 2.58 Å. At a charge of 0 the defect has the localised electron. 27% of its orbital is on one Ti, with 58% in all on six more Ti, up to 6.6 Å away. The first Ti's 6 bonds to O, of 1.85 to 2.10 Å, change by between −0.01 and +0.05 Å.", "The following capture's numbers are only for information, and aren't settled, since the energy of one of its two charges isn't. At a charge of 0 the defect can capture a hole from the valence-band top, which frees 3.03 eV. The atoms then move, by 0.7 amu^½ Å in mass-weighted distance, and give 0.30 eV to phonons, so the emission peaks at 2.73 eV. Of that relaxation, 0.20 eV is the correction for the cell's size, mostly for the ions' polarisation beyond it. The motion and its forces are only those within the cell. By the forces that set off that motion, the phonons' mean energy is 78 meV, and so the Huang–Rhys factor is 3.9. That makes the band 0.36 eV wide at half its height in the cold, and 0.38 eV at 300 K. The two states' parabolas cross 6.2 eV up, which is the classical barrier to capture without light. Any error in HSE06's gap passes into these energies.", "Spin–orbit coupling is left out, and could move a level in the 6p shell of Bi by half an eV or more, though hardly one in its 6s shell. At a charge of −1 the extra electrons spread widely from each of the search's usual starting structures that settled in PBEsol, whose conduction band lies too low. So four distorted starting structures were relaxed again at a k-point where that band lies 0.09 eV higher. None gave a settled structure with those electrons localised in the gap. A DX centre isn't ruled out.", "At a charge of 0 the electron is loosely trapped. In our tests such ones came out up to 1.1 eV deeper than in HSE06, so that charge's energy and levels aren't settled.", "These numbers aren't settled, and are only for information. With the Fermi level at the valence-band top, the formation energy came out at 0.77 eV at a charge of 0. A localised carrier's energy is from an orbital of the distorted cell without it, and moves with its band edge from r²SCAN to HSE06. Counted from the valence-band top, the runs put the level (+1/0) at 3.03 eV.", "O₂ is taken as no richer than at 1000 K and 1 bar, and all else is at 0 K. With the Fermi level less than 2.26 eV above the valence-band top its energy is below zero, so it would form until it had pushed the Fermi level back."]}, "run_times": {"this_property": ["Our DFT code, r²SCAN single point (22 atoms, 36 k-points): 9 s on 4 vCPUs (AMD EPYC).", "Our DFT code, HSE06 single point with band energies (22 atoms, 36 k-points, bands at 5 k-points): 2.2 min on 16 vCPUs (AMD EPYC).", "Our DFT code, r²SCAN single point with band energies (22 atoms, 80 k-points, bands at 4 k-points): 13 s on 4 vCPUs (AMD EPYC).", "Our DFT code, r²SCAN DFPT Γ-point phonons, permittivity and Born charges with their ground state (22 atoms, 60 k-points, further k-points of its own for the field's response): 64 s on 16 vCPUs (AMD EPYC).", "pydefect, finite-size charge corrections, 14 runs: 2 to 4 s each on 4 vCPUs, summing to 39 s.", "Its runs, timed or not, include those on the perfect crystal, and any on an element, but not those behind its hull of competing phases."]}}